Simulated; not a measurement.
{"formula": "AuIn2", "space_group": "Fm-3m", "property": "core-level binding energy in X-ray photoemission", "of": {"line": "Au 4f7/2"}, "method": {"name": "HSE06 without the valence electrons' spin–orbit coupling, with a core electron lifted to the Fermi level on one atom in a supercell of 24 atoms, and the valence electrons relaxed (ΔSCF)", "program": "dft", "known_error": "In our tests without moments, this calculation in HSE06 put 15 measured lines of elements past Ti too low by 0.4 to 2.8 eV, so only differences between one element's crystals should be set against measurements."}, "notes": ["The energies are the calculation's own, with no measured line to set their scale. In the supercell, the DFT code's search for a lower state of the electrons was off. Satellites, vibrations and surfaces are left out."], "values": {"binding_energy_from_the_fermi_level_eV": 84.16, "counted_from": "the Fermi level"}, "structure": {"cell": {"a": 6.571}, "sites": [["Au", "4a", 0, 0, 0], ["In", "8c", 0.25, 0.25, 0.25]], "relaxed_in": "r²SCAN", "starting_structure": "a measured one from the Crystallography Open Database"}, "ground_state": {"method": "r²SCAN", "program": "dft", "energy_above_hull_meV_per_atom": 0, "magnetic_order": "none"}, "notes_on_the_results": {"notes": ["The same calculation in plain r²SCAN gives 85.27 eV. Part of that difference is the core's own, and alike in all of the element's crystals.", "The energies include +0.08 eV, by which a finer search of the k-points moves their zero in the ground state's own functional."]}, "run_times": {"this_property": ["HSE06 single point (3 atoms, 8×8×8 k-mesh): 18 s on 16 vCPUs (AMD EPYC).", "HSE06 ΔSCF core-level binding energy from a ground state and a spin-polarised core-hole run (24 atoms, 4×4×4 k-mesh): 9.4 min on 16 vCPUs (AMD EPYC).", "r²SCAN single point (3 atoms, 8×8×8 k-mesh): 4 s on 4 vCPUs (AMD EPYC).", "r²SCAN ΔSCF core-level binding energy from a ground state and a spin-polarised core-hole run (24 atoms, 4×4×4 k-mesh): 27 s on 16 vCPUs (AMD EPYC).", "Together these used 2.7 vCPU-hours."]}}